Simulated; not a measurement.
{"formula": "Sc4Rh7Ge6", "space_group": "Im-3m", "property": "optical response and colour of a metal", "method": {"name": "r²SCAN", "program": "dft", "known_error": "In our tests on 21 metals, its reflectance near 633 nm missed the measured one by 4 percentage points in the median, but by 19 to 28 in copper, TiN and AuAl₂, and in an earlier test by 38 in VN."}, "notes": ["The spectrum is that of independent particles, without local fields or spin–orbit coupling. The free electrons' damping isn't calculated, but taken as 0.1 eV. The transitions between bands are smeared by 0.1 eV, and their lifetimes, which would smooth peaks and dips, are left out.", "A reflectance is a flat surface's at normal incidence, and the colour is that of its mirror reflection in daylight. They and ε are means over polarisations. The film is free-standing and has that mean ε, and the sunlight is AM1.5G. The sphere is far smaller than the wavelength, and a value for a range is a mean over photon energy.", "The lowest plasmon is taken as the first energy at which ε₁ rises through zero with an ε₂ under 2, or under 5 if that zero is sharp. The strongest peak of energy loss can lie far higher. Over 8 eV ε₁ often grazes zero, so the plasmon can be many eV wide, and another zero could have counted. Its energy hasn't been tested against measurement."], "structure": {"cell": {"a": 8.122}, "sites": [["Sc", "8c", 0.25, 0.25, 0.25], ["Rh", "2a", 0, 0, 0], ["Rh", "12d", 0.25, 0, 0.5], ["Ge", "12e", 0.3152, 0, 0]], "relaxed_in": "r²SCAN", "starting_structure": "a calculated one from the Materials Project"}, "values": {"unscreened_plasma_energy_of_free_electrons_eV": 2.87, "lowest_plasmon_eV": 17.36, "interband_onset_eV": null, "reflectance_percent": {"450 nm": 52, "550 nm": 54, "633 nm": 56, "650 nm": 57}, "permittivity_at_633_nm": {"ε1": 5.8, "ε2": 28}, "interband_ε2": {"0.5 eV": 23, "0.75 eV": 14, "1 eV": 19, "1.25 eV": 17, "1.5 eV": 23, "2 eV": 26, "3 eV": 16, "5 eV": 8.1}, "colour_CIELAB": {"L*": 78, "a*": 1, "b*": 2, "C*": 2}, "sunlight_absorbed_by_an_opaque_piece_percent": 48, "daylight_through_a_10_nm_film_percent": 19, "absorption_of_a_small_sphere_in_water_um2_per_um3": {"400 to 700 nm": 11, "700 to 1350 nm": 3.1}, "mean_interband_ε2_from_800_to_2500_nm": 18}, "ground_state": {"method": "r²SCAN", "program": "dft", "energy_above_hull_meV_per_atom": 0, "magnetic_order": "none"}, "notes_on_the_results": {"notes": ["The mean ε₁ first rises through zero at 0.65 eV, but with an ε₂ of 17 that is too damped to count as a plasmon. The lowest zero that is sharp, or has little loss, is the plasmon at 17.36 eV.", "Up to 8 eV, the mean ε₂ of the transitions between bands has a local peak of 32 at 1.8 eV. It is already over 1 at 0.3 eV, the lowest energy that is looked at, so no onset is given. A clear window, in which it stays under 1 just above the plasmon, is looked for only where the plasmon lies under 5 eV.", "The absorption of a small sphere of it in water has no strong, clear peak between 0.5 and 5 eV, but rises to 66 μm² per μm³ by 5 eV. The sphere's plasmon needs ε₁ near −3.5 and a small ε₂."]}, "run_times": {"this_property": ["r²SCAN single point with independent-particle optics (17 atoms, 6×6×6 k-mesh, 136 empty bands): 11 min on 4 vCPUs (AMD EPYC)."]}}